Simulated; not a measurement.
{"formula": "PaCuSi", "space_group": "P6_3/mmc", "property": "orbital make-up of the electronic states", "method": {"name": "r²SCAN, with Löwdin's projections of the states", "program": "our DFT code", "known_error": "In our tests on 61 crystals, our DFT code and VASP agreed within 0.05 eV on a centre and 1 point on a share nine times in ten, but another choice of orbitals often changes a share by 10 to 60% of itself, and typically moves a centre by 0.1 eV, or by 0.3 for an early metal's d and 0.7 for a metal's p."}, "notes": ["Our DFT code projects the states on free atoms' orbitals, made orthogonal by Löwdin's method, and our own script averages over energy, so counts and shares are approximate.", "A shell's centre is the mean energy of the middle 80% of its filled states, over all its element's atoms, and its marks are the means around their 10% and 90% points. Its count includes its share of the bonds, so a formally empty shell has one too.", "Energies are from the Fermi level, and states are counted down to −12 eV, or −17 for Pa 6d and Si 3p. A shell may have gaps between its marks, so its centre is a mean and needn't be a level. Weight in a distant band can pull a mark far out, and the centre too.", "In reality the 5f states of Pa are much changed by spin–orbit coupling and by correlation, which are left out, so their figures are only a rough guide.", "Densities of states are of both spins, and are converged to about 5%, except beside narrow peaks and in dips. Those at the Fermi level are averaged over about 0.1 eV, so beside a steep edge they take in its tail.", "The rest of the states lies in shells that aren't named, such as most elements' outer s, or in no orbital, as between the atoms. Most metals' empty p shells aren't projected on, so their neighbours' counts and shares take in part of that weight.", "The d shell of Pa is wide enough to take in part of the neighbours' states, so its weight in the filled states and at the Fermi level can be too high.", "The remaining notes are on the crystal's structure and ground state.", "Few compounds of Pa have been made, so a missing competing phase is likelier than usual.", "DFT can miss strong correlation in the 5f bands of protactinium, so the real states at the Fermi level may be quite different."], "values": {"filled_shells": {"Pa 6d": {"electrons_per_atom": 3.5, "centre_eV": -2.51, "lower_mark_eV": -7.3, "upper_mark_eV": -0.4}, "Pa 5f": {"electrons_per_atom": 1.4, "centre_eV": -1.27, "lower_mark_eV": -4.1, "upper_mark_eV": -0.2}, "Cu 3d": {"electrons_per_atom": 9.6, "centre_eV": -4.01, "lower_mark_eV": -4.8, "upper_mark_eV": -2.9}, "Si 3p": {"electrons_per_atom": 2.9, "centre_eV": -2.88, "lower_mark_eV": -5.3, "upper_mark_eV": -1.0}}, "states_at_the_fermi_level_per_eV_per_atom": 0.42, "mean_states_per_eV_per_atom_in_ranges_from_the_fermi_level": {"−1.5 to 0 eV": 0.81, "−0.3 to 0 eV": 0.46, "0 to 0.3 eV": 1.39, "0 to 1.5 eV": 2.89}, "shares_at_the_fermi_level_percent": {"Pa 5f": 73, "Pa 6d": 18, "Cu 3d": 4, "Si 3p": 2, "the rest": 3}, "states_at_the_fermi_level_per_eV_per_atom_of_its_element": {"Pa 6d": 0.22, "Pa 5f": 0.92, "Cu 3d": 0.046, "Si 3p": 0.03}}, "structure": {"cell": {"a": 3.991, "c": 7.931}, "sites": [["Pa", "2a", 0, 0, 0], ["Cu", "2c", "1/3", "2/3", 0.25], ["Si", "2d", "1/3", "2/3", 0.75]], "relaxed_in": "r²SCAN", "starting_structure": "a calculated one from the Alexandria database"}, "ground_state": {"method": "r²SCAN", "program": "our DFT code", "energy_above_hull_meV_per_atom": 0, "magnetic_order": "none"}, "notes_on_the_results": {"notes": ["Within 1.5 eV of the Fermi level the density of states, per eV and atom and averaged over about 0.1 eV, is highest (6.22) at +0.90 eV. It stays above half of that from +0.53 to +1.08 eV. Within 1.5 eV of the Fermi level it is lowest (0.29) at −0.80 eV."]}, "run_times": {"this_property": ["Our DFT code, r²SCAN single point with density of states (6 atoms, 500 k-points, 3,249-point k-mesh for the density of states): 29 s on 4 vCPUs (Intel Xeon)."]}}